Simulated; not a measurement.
{"formula": "YTiO3Br", "space_group": "C2/m", "property": "spin–orbit splittings at the band edges", "method": {"name": "r²SCAN with spin–orbit coupling", "program": "dft", "known_error": "In our tests on 11 semiconductors with no atom heavier than tellurium, r²SCAN's split-off energies were typically 5% under the measured ones (in Carrier and Wei, arXiv:cond-mat/0403409), while its gaps are usually too narrow, and its spin splittings have had only one test against measurement (Sakano et al., arXiv:1205.3005)."}, "notes": ["The bands, and so the gap, were made self-consistent with spin–orbit coupling, with no atom moved.", "The crystal has an inversion, which with time reversal keeps every level twofold, so no band's spins are split.", "Coordinates of k are in the reciprocal axes of the conventional cell.", "The remaining notes are on the crystal's structure and ground state.", "In a wide-gap oxide of Ti, V, Nb, Ta, Mo or W, the gap in r²SCAN is typically 0 to 15% below the measured edge of absorption, by our tests."], "structure": {"cell": {"a": 9.83, "b": 3.91, "c": 10.25, "beta": 106.34}, "sites": [["Y", "4i", 0.2236, 0, 0.2183], ["Ti", "4i", 0.3803, 0, 0.5658], ["O", "4i", 0.1691, 0, 0.4387], ["O", "4i", 0.3447, 0, 0.7348], ["O", "4i", 0.4241, 0, 0.381], ["Br", "4i", 0.109, 0, 0.9]], "relaxed_in": "r²SCAN", "starting_structure": "a guess, made by putting other elements into another crystal's structure, and relaxing or resizing it with learned potentials"}, "values": {"r²SCAN_gap_without_the_coupling_eV": 3.31, "r²SCAN_gap_with_the_coupling_eV": 3.2, "valence_top_at": "zone-boundary point k = (1, 0, 0)", "conduction_bottom_at": "zone-boundary point k = (1, 0, 0)", "valence_spin_splitting_meV": 0, "valence_spin_splitting_coefficient_α_eV_Å": 0, "conduction_spin_splitting_meV": 0, "conduction_spin_splitting_coefficient_α_eV_Å": 0}, "ground_state": {"method": "r²SCAN", "program": "dft", "energy_above_hull_meV_per_atom": 0, "magnetic_order": "none"}, "notes_on_the_results": {"notes": ["Without the coupling, neither edge is a threefold level that lies clear of the other bands, so no split-off energy is given."]}, "run_times": {"this_property": ["r²SCAN+SOC single point with band energies (12 atoms, 48 k-points, with a search for the band edges over many further k-points): 12 s on 16 vCPUs (Intel Xeon)."]}}